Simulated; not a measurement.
{"formula": "HfZrO4", "space_group": "Cmmm", "property": "a dopant's or impurity's charge states, levels and formation energy", "of": {"defect": "interstitial As"}, "series": ["Guests between the atoms in HfZrO4 (Cmmm)", "As between the atoms in different crystals"], "results": {"r²SCAN": {"method": {"name": "r²SCAN supercell at one k-point, searched from several starting structures in PBEsol, corrected for its size, and set against HSE06's band edges, with the energies of the states that are stable or nearly so from a larger supercell of 144 atoms", "program": "VASP 6.6.1 for the supercells and the alignment of the band edges, and our DFT code for the host's permittivities, gap in HSE06 and competing phases, with our own scripts for the search, the relaxations and the size correction", "known_error": "As it's run here, against 10 measured levels of interstitials (all in Si or Ge), this method was 0.08 eV off on average, or 7% of the gap (18% at worst), where guessing mid-gap is 27% off. Any that it didn't find in the gap (2) count as at its edge. That passed our mark. The tests of the method as it's run here weren't blind: the calculation, and our rules for which values count, were refined after results on those cases had been seen, though nothing was fitted to them. Formation energies were checked only for 8 interstitial 3d metals in Si, and were 0.43 eV (16%) from measured ones on average, and mostly too low.", "formation_energies": "They are VASP's, all lowered by 0.09 eV, which is our DFT code's difference from it on single points at a charge of +3, each with its own elements. That is because VASP's PAW files here are lighter. At a charge of +5 the shifted energy still lies about 0.15 eV above our DFT code's."}, "values": {"host_band_gap_in_HSE06_eV": 5.3, "stable_charges": [5, 3, -1, -3, -4, -5], "further_charges_may_be_stable": true, "transition_levels": [{"charges": "+5/+3", "above_valence_band_eV": 2.06, "below_conduction_band_eV": 3.24}, {"charges": "+3/-1", "above_valence_band_eV": 3.45, "below_conduction_band_eV": 1.85}, {"charges": "-1/-3", "above_valence_band_eV": 3.69, "below_conduction_band_eV": 1.6}, {"charges": "-3/-4", "above_valence_band_eV": 4.71, "below_conduction_band_eV": 0.59}, {"charges": "-4/-5", "above_valence_band_eV": 4.91, "below_conduction_band_eV": 0.38}], "formation_energy_with_fermi_level_at_valence_band_top_eV": {"+5": -8.62, "+4": -5.67, "+3": -4.51, "+2": -0.63, "+1": 2.49, "0": 6.32, "-1": 9.28, "-2": 13.72, "-3": 16.67, "-4": 21.38, "-5": 26.29}, "formation_energy_with_fermi_level_in_mid_gap_eV": 3.44, "growth_for_these_energies": {"favours_the_defect": "most", "chemical_potentials_from_elements_at_0_K_eV": {"As": 0.0}, "in_equilibrium_with": ["elemental As"]}, "unpaired_electrons": {"+5": 0, "+3": 0, "-1": 0, "-3": 0, "-4": 1, "-5": 0}, "capture_of_a_carrier": {"charge_before": -1, "captures": "hole", "zero_phonon_line_eV": 2.96, "relaxation_energy_eV": 1.05, "mean_phonon_energy_meV": 51, "huang_rhys_factor": 20.5, "classical_barrier_to_nonradiative_capture_eV": 0.86, "emission_peak_if_radiative_eV": 1.9, "emission_width_at_300_K_eV": 0.63}}, "bader_charges": {"method": "Bader's partition of r²SCAN's density in our DFT code, on VASP's structures and spins, in units of e. They are usually much smaller than formal charges.", "by_the_cell's_charge": {"+5": {"guest": 2.81, "nearest_neighbours": [{"element": "O", "count": 6, "mean_charge": -1.32, "in_the_perfect_crystal": -1.36}]}, "+3": {"guest": 1.84, "nearest_neighbours": [{"element": "O", "count": 3, "mean_charge": -1.31, "in_the_perfect_crystal": -1.36}]}, "−1": {"guest": -0.31, "nearest_neighbours": [{"element": "Zr", "count": 1, "mean_charge": 2.5, "in_the_perfect_crystal": 2.72}, {"element": "O", "count": 2, "mean_charge": -1.32, "in_the_perfect_crystal": -1.37}]}, "−3": {"guest": -1.34, "nearest_neighbours": [{"element": "Hf", "count": 2, "mean_charge": 2.57, "in_the_perfect_crystal": 2.75}, {"element": "Zr", "count": 4, "mean_charge": 2.57, "in_the_perfect_crystal": 2.72}, {"element": "O", "count": 6, "mean_charge": -1.36, "in_the_perfect_crystal": -1.37}]}, "−4": {"guest": -1.42, "nearest_neighbours": [{"element": "Hf", "count": 2, "mean_charge": 2.54, "in_the_perfect_crystal": 2.75}, {"element": "Zr", "count": 4, "mean_charge": 2.46, "in_the_perfect_crystal": 2.72}, {"element": "O", "count": 6, "mean_charge": -1.37, "in_the_perfect_crystal": -1.37}]}, "−5": {"guest": -1.49, "nearest_neighbours": [{"element": "Hf", "count": 2, "mean_charge": 2.51, "in_the_perfect_crystal": 2.75}, {"element": "Zr", "count": 4, "mean_charge": 2.36, "in_the_perfect_crystal": 2.72}, {"element": "O", "count": 6, "mean_charge": -1.37, "in_the_perfect_crystal": -1.37}]}}}, "second_code": {"method": "Our DFT code repeated the stable states in r²SCAN as single points on VASP's structures and spins, with its own PAW files and its own energies of the elements. It then searched each for a lower electronic state, with the spin free and the atoms held. The structures, the band edges, any change in a larger supercell and any hydrogen-like estimate are taken from the first calculation, so those aren't checked.", "levels_above_valence_band": {"(+5/+3)": {"VASP_eV": 2.06, "dft_eV": 2.13, "difference_as_percent_of_the_gap": 1.5}, "(+3/−1)": {"VASP_eV": 3.45, "dft_eV": 3.47, "difference_as_percent_of_the_gap": 0.4}, "(−1/−3)": {"VASP_eV": 3.69, "dft_eV": 3.69, "difference_as_percent_of_the_gap": -0.1}, "(−3/−4)": {"VASP_eV": 4.71, "dft_eV": 4.74, "difference_as_percent_of_the_gap": 0.6}, "(−4/−5)": {"VASP_eV": 4.91, "dft_eV": 4.92, "difference_as_percent_of_the_gap": 0.2}}, "formation_energy_from_the_elements_in_mid_gap": {"VASP_eV": 3.53, "dft_eV": 3.44, "difference_as_percent": -2.6}, "search_by_charge": {"+5": "It found no state more than 0.05 eV lower.", "+3": "It found no state more than 0.05 eV lower.", "−1": "It found no state more than 0.05 eV lower.", "−3": "It found no state more than 0.05 eV lower.", "−4": "It found no state more than 0.05 eV lower.", "−5": "It found no state more than 0.05 eV lower."}}, "g0w0": {"method": "Our DFT code ran G₀W₀ from r²SCAN, without spin–orbit coupling, on the host's own cell, with a k-mesh of 5×3×3, and on the defect's closed shells, with the supercell's 72 sites and one k-point. A closed shell's quasiparticle gives the level with the atoms held, and our own code corrects that for the cell's size, taking its charge as a point. VASP's energy of the relaxation that follows is added where an electron leaves, and subtracted where one arrives. A level that takes several electrons at once is the mean of its steps. These levels weren't converged in the cell's size or checked against measurements, and a d or f level can depend strongly on the functional from which G₀W₀ starts.", "host's_gap_eV": 5.73, "levels": {"(+5/+3)": {"r²SCAN's_level_as_percent_of_HSE06's_gap": 39, "G₀W₀'s_level_above_its_valence_band_eV": 2.15, "as_percent_of_its_gap": 38, "steps": [{"from_charge": 5, "to_charge": 4, "G₀W₀'s_level_with_the_atoms_held_eV": 4.75, "r²SCAN's_relaxation_energy_eV": 1.52, "change_in_a_larger_supercell_eV": 0.08}, {"from_charge": 3, "to_charge": 4, "G₀W₀'s_level_with_the_atoms_held_eV": 0.03, "r²SCAN's_relaxation_energy_eV": 0.7, "change_in_a_larger_supercell_eV": 0.27, "doubt": "The guest has a host atom's site at a charge of +3 but not at +4, so this relaxation energy includes that rearrangement."}]}, "(+3/−1)": {"r²SCAN's_level_as_percent_of_HSE06's_gap": 65, "no_value_in_G₀W₀": "Some of the charge went to a band."}, "(−1/−3)": {"r²SCAN's_level_as_percent_of_HSE06's_gap": 70, "G₀W₀'s_level_above_its_valence_band_eV": 3.97, "as_percent_of_its_gap": 69, "steps": [{"from_charge": -1, "to_charge": -2, "G₀W₀'s_level_with_the_atoms_held_eV": 5.84, "r²SCAN's_relaxation_energy_eV": 1.01, "change_in_a_larger_supercell_eV": 0.03}, {"from_charge": -3, "to_charge": -2, "G₀W₀'s_level_with_the_atoms_held_eV": 2.14, "r²SCAN's_relaxation_energy_eV": 0.93, "change_in_a_larger_supercell_eV": 0.01}]}, "(−3/−4)": {"r²SCAN's_level_as_percent_of_HSE06's_gap": 89, "G₀W₀'s_level_above_its_valence_band_eV": 5.0, "as_percent_of_its_gap": 87, "steps": [{"from_charge": -3, "to_charge": -4, "G₀W₀'s_level_with_the_atoms_held_eV": 5.47, "r²SCAN's_relaxation_energy_eV": 0.6, "change_in_a_larger_supercell_eV": 0.12}]}, "(−4/−5)": {"r²SCAN's_level_as_percent_of_HSE06's_gap": 93, "G₀W₀'s_level_above_its_valence_band_eV": 5.16, "as_percent_of_its_gap": 90, "steps": [{"from_charge": -5, "to_charge": -4, "G₀W₀'s_level_with_the_atoms_held_eV": 4.5, "r²SCAN's_relaxation_energy_eV": 0.62, "change_in_a_larger_supercell_eV": 0.04}]}}}}, "HSE06": {"method": {"name": "HSE06 supercell at one k-point, with the atoms relaxed from where r²SCAN left them after a search in PBEsol, and also from where the other hybrid did, and corrected for its size, with r²SCAN's changes of energy in a larger supercell of 144 atoms", "program": "Our DFT code, after the semilocal runs in VASP 6.6.1, with our own scripts for the search, the relaxations and the size correction", "known_error": "As it's run here, against 9 measured levels of interstitials (all in Si or Ge), this method was 0.13 eV off on average, or 12% of the gap (28% at worst), where guessing mid-gap is 26% off. Any that it didn't find in the gap (2) count as at its edge. That missed our pass mark, since it lacked over a fifth of the levels. It gave no value for 1 more. The tests of the method as it's run here weren't blind: the calculation, and our rules for which values count, were refined after results on those cases had been seen, though nothing was fitted to them."}, "values": {"host_band_gap_eV": 5.36, "stable_charges": [5, 3, -1, -3, -4, -5], "further_charges_may_be_stable": true, "transition_levels": [{"charges": "+5/+3", "above_valence_band_eV": 2.2, "below_conduction_band_eV": 3.15}, {"charges": "+3/-1", "above_valence_band_eV": 3.58, "below_conduction_band_eV": 1.78}, {"charges": "-1/-3", "above_valence_band_eV": 3.9, "below_conduction_band_eV": 1.46}, {"charges": "-3/-4", "above_valence_band_eV": 4.91, "below_conduction_band_eV": 0.45}, {"charges": "-4/-5", "above_valence_band_eV": 5.03, "below_conduction_band_eV": 0.33}]}}, "DD-RSH-CAM": {"method": {"name": "DD-RSH-CAM supercell at one k-point, with the atoms relaxed from where r²SCAN left them after a search in PBEsol, and also from where the other hybrid did, and corrected for its size, with r²SCAN's changes of energy in a larger supercell of 144 atoms", "program": "Our DFT code, after the semilocal runs in VASP 6.6.1, with our own scripts for the search, the relaxations and the size correction", "known_error": "As it's run here, against 9 measured levels of interstitials (all in Si or Ge), this method was 0.23 eV off on average, or 20% of the gap (54% at worst), and mostly too high, where guessing mid-gap is 26% off. Any that it didn't find in the gap (2) count as at its edge. That missed our pass mark, since it lacked over a fifth of the levels. It gave no value for 1 more. The tests of the method as it's run here weren't blind: the calculation, and our rules for which values count, were refined after results on those cases had been seen, though nothing was fitted to them."}, "values": {"host_band_gap_eV": 6.52, "stable_charges": [5, 3, -1, -3, -4, -5], "further_charges_may_be_stable": true, "transition_levels": [{"charges": "+5/+3", "above_valence_band_eV": 3.04, "below_conduction_band_eV": 3.48}, {"charges": "+3/-1", "above_valence_band_eV": 4.42, "below_conduction_band_eV": 2.1}, {"charges": "-1/-3", "above_valence_band_eV": 4.77, "below_conduction_band_eV": 1.75}, {"charges": "-3/-4", "above_valence_band_eV": 5.76, "below_conduction_band_eV": 0.77}, {"charges": "-4/-5", "above_valence_band_eV": 5.82, "below_conduction_band_eV": 0.71}], "capture_of_a_carrier": {"charge_before": -4, "captures": "hole", "zero_phonon_line_eV": 5.76, "relaxation_energy_eV": 0.65, "mean_phonon_energy_meV": 64, "huang_rhys_factor": 10.1, "classical_barrier_to_nonradiative_capture_eV": 10.08, "emission_peak_if_radiative_eV": 5.11, "emission_width_at_300_K_eV": 0.52}}}}, "agreement": "The functionals r²SCAN, HSE06 and DD-RSH-CAM agree that this defect can turn positive (a donor level) or negative (an acceptor level), and that it is stable at a charge of +5, +3, −1, −3, −4 and −5. A level counts here however deep it is, and needn't dope the crystal. Further charges may be stable in each. Of the levels that can be compared, (+5/+3) differs most: r²SCAN, HSE06 and DD-RSH-CAM put it 39%, 41% and 47% of the way up their gaps, and differ by 8% of the gap. These results aren't independent: the hybrids start from r²SCAN's structures and spins, or from each other's, and try no other charge, and r²SCAN takes HSE06's band edges.", "formation_energy_from_the_elements_in_mid_gap": {"about": "The guest comes from its element at 0 K, and any atom that it replaces returns to its own, so no compound limits their chemical potentials. The Fermi level is in the middle of HSE06's gap, and each method has its own lowest charge there. The elements have r²SCAN's structures and magnetic orders in each method, but for weak moments and moves worth under 0.05 eV, and any change that r²SCAN found in a larger supercell is added in each. Unless it's noted otherwise, the r²SCAN and rev-vdW-DF2 values are VASP's, shifted by our DFT code's difference from it on single points in r²SCAN. The HSE06 value comes from the same code and supercells as its levels, with no dispersion forces. The rev-vdW-DF2 value comes from single points in VASP on r²SCAN's structures and spins, at each charge within 0.5 eV of the lowest in r²SCAN. HSE06's and rev-vdW-DF2's formation energies haven't been checked against measurements.", "r²SCAN": {"program": "VASP, shifted towards our DFT code", "charge": 3, "energy_eV": 3.44}, "HSE06": {"program": "our DFT code", "charge": 3, "energy_eV": 3.33, "by_charge_with_fermi_level_at_valence_band_top_eV": {"+5": -9.11, "+3": -4.71, "−1": 9.6, "−3": 17.4, "−4": 22.31, "−5": 27.34}}, "rev-vdW-DF2": {"program": "VASP, shifted towards our DFT code", "charge": 3, "energy_eV": 3.46}, "agreement": {"on_the_sign": "they agree", "spread_eV": 0.13, "spread_as_percent_of_the_mean_size": 4}}, "explaining_quantities": {"about": "These are for the first supercell, and the charges that came out stable, except those whose energy is only an estimate. Each functional relaxes from the last one's structure, and stops once it's predicted to gain under 8 meV more (16 in r²SCAN, after its first step), so distances may be a few hundredths of an Å off its own minimum, or still the last one's. One k-point can split bonds that should be equal, by as much as 6% for a soft centre in a narrow gap, and so a splitting of that size doesn't show a real distortion. A guest's move off its site may be false too. Orbitals are Kohn–Sham ones at the supercell's one k-point, which misses the band edges, and count from that functional's own valence-band top with no correction for the cell's charge, so they aren't transition levels. The nearest atoms needn't all be bonded.", "host_band_edges_on_r²SCAN's_structure_with_the_mean_potentials_aligned": {"r²SCAN": {"valence_band_top_eV": 0.0, "conduction_band_bottom_eV": 4.17}, "HSE06": {"valence_band_top_eV": -0.7, "conduction_band_bottom_eV": 4.59}}, "host_static_permittivity_in_r²SCAN_principal_values": [27.3, 30.3, 32.2], "r²SCAN": {"moments_and_shares": "within VASP's atomic spheres", "by_charge": {"+5": {"nearest_atoms_Å": {"O": [1.79, 1.79, 1.89, 1.9, 1.9, 1.9]}, "largest_move_of_a_host_atom_Å": 0.5, "the_cell's_moment_μB": 0, "highest_filled_orbital": {"eV": -0.29, "percent_on_the_guest": 0}, "lowest_empty_orbital": {"eV": 3.69, "percent_on_the_guest": 27}}, "+3": {"nearest_atoms_Å": {"O": [1.75, 1.79, 1.79], "Zr": [2.63]}, "largest_move_of_a_host_atom_Å": 2.0, "the_cell's_moment_μB": 0, "highest_filled_orbital": {"eV": 0.34, "percent_on_the_guest": 22}, "lowest_empty_orbital": {"eV": 4.34, "percent_on_the_guest": 3}}, "-1": {"nearest_atoms_Å": {"O": [2.05, 2.15], "Zr": [2.49], "Hf": [2.61]}, "largest_move_of_a_host_atom_Å": 0.9, "the_cell's_moment_μB": 0, "highest_filled_orbital": {"eV": 1.67, "percent_on_the_guest": 37}, "lowest_empty_orbital": {"eV": 4.26, "percent_on_the_guest": 6}}, "-3": {"nearest_atoms_Å": {"Hf": [2.56, 2.56], "O": [2.76, 2.76, 2.8, 2.81, 2.81, 2.81], "Zr": [2.84, 2.84, 2.84, 2.84]}, "largest_move_of_a_host_atom_Å": 1.0, "the_cell's_moment_μB": 0, "highest_filled_orbital": {"eV": 1.52, "percent_on_the_guest": 36}, "lowest_empty_orbital": {"eV": 3.76, "percent_on_the_guest": 2}}, "-4": {"nearest_atoms_Å": {"Hf": [2.55, 2.55], "O": [2.75, 2.75, 2.8, 2.8, 2.81, 2.81], "Zr": [2.78, 2.78, 2.79, 2.79]}, "largest_move_of_a_host_atom_Å": 1.0, "the_cell's_moment_μB": 1, "moment_on_the_guest_μB": -0.02, "highest_filled_orbital": {"eV": 3.23, "percent_on_the_guest": 2}, "lowest_empty_orbital": {"eV": 3.83, "percent_on_the_guest": 2}}, "-5": {"nearest_atoms_Å": {"Hf": [2.52, 2.53], "Zr": [2.74, 2.74, 2.75, 2.75], "O": [2.74, 2.75, 2.81, 2.81, 2.81, 2.82]}, "largest_move_of_a_host_atom_Å": 0.99, "the_cell's_moment_μB": 0, "highest_filled_orbital": {"eV": 3.44, "percent_on_the_guest": 2}, "lowest_empty_orbital": {"eV": 4.23, "percent_on_the_guest": 2}}}}, "HSE06": {"moments_and_shares": "Hirshfeld's and Voronoi's, in our DFT code", "by_charge": {"+5": {"nearest_atoms_Å": {"O": [1.77, 1.77, 1.88, 1.88, 1.88, 1.88]}, "largest_move_of_a_host_atom_Å": 0.52, "the_cell's_moment_μB": 0, "highest_filled_orbital": {"eV": -0.29, "percent_on_the_guest": 0}, "lowest_empty_orbital": {"eV": 5.07, "percent_on_the_guest": 16}}, "+3": {"nearest_atoms_Å": {"O": [1.74, 1.77, 1.77], "Zr": [2.61]}, "largest_move_of_a_host_atom_Å": 2.0, "the_cell's_moment_μB": 0, "highest_filled_orbital": {"eV": 0.58, "percent_on_the_guest": 26}, "lowest_empty_orbital": {"eV": 5.51, "percent_on_the_guest": 2}}, "-1": {"nearest_atoms_Å": {"O": [2.03, 2.16], "Zr": [2.5], "Hf": [2.61]}, "largest_move_of_a_host_atom_Å": 0.9, "the_cell's_moment_μB": 0, "highest_filled_orbital": {"eV": 2.1, "percent_on_the_guest": 45}, "lowest_empty_orbital": {"eV": 5.45, "percent_on_the_guest": 7}}, "-3": {"nearest_atoms_Å": {"Hf": [2.57, 2.57], "O": [2.75, 2.75, 2.8, 2.8, 2.8, 2.8], "Zr": [2.84, 2.84, 2.84, 2.84]}, "largest_move_of_a_host_atom_Å": 0.99, "the_cell's_moment_μB": 0, "highest_filled_orbital": {"eV": 1.98, "percent_on_the_guest": 44}, "lowest_empty_orbital": {"eV": 4.9, "percent_on_the_guest": 6}}, "-4": {"nearest_atoms_Å": {"Hf": [2.56, 2.56], "O": [2.74, 2.74, 2.8, 2.8, 2.8, 2.8], "Zr": [2.78, 2.79, 2.79, 2.79]}, "largest_move_of_a_host_atom_Å": 0.98, "the_cell's_moment_μB": 1, "moment_on_the_guest_μB": 0.04, "highest_filled_orbital": {"eV": 3.98, "percent_on_the_guest": 7}, "lowest_empty_orbital": {"eV": 4.95, "percent_on_the_guest": 6}}, "-5": {"nearest_atoms_Å": {"Hf": [2.52, 2.53], "O": [2.73, 2.73, 2.8, 2.81, 2.81, 2.81], "Zr": [2.73, 2.74, 2.74, 2.74]}, "largest_move_of_a_host_atom_Å": 0.97, "the_cell's_moment_μB": 0, "highest_filled_orbital": {"eV": 4.1, "percent_on_the_guest": 7}, "lowest_empty_orbital": {"eV": 5.29, "percent_on_the_guest": 4}}}}, "DD-RSH-CAM": {"moments_and_shares": "Hirshfeld's and Voronoi's, in our DFT code", "by_charge": {"+5": {"nearest_atoms_Å": {"O": [1.76, 1.76, 1.86, 1.86, 1.86, 1.86]}, "largest_move_of_a_host_atom_Å": 0.54, "the_cell's_moment_μB": 0, "highest_filled_orbital": {"eV": -0.3, "percent_on_the_guest": 0}, "lowest_empty_orbital": {"eV": 6.37, "percent_on_the_guest": 11}}, "+3": {"nearest_atoms_Å": {"O": [1.72, 1.75, 1.75], "Zr": [2.63]}, "largest_move_of_a_host_atom_Å": 1.99, "the_cell's_moment_μB": 0, "highest_filled_orbital": {"eV": 0.86, "percent_on_the_guest": 30}, "lowest_empty_orbital": {"eV": 6.67, "percent_on_the_guest": 1}}, "-1": {"nearest_atoms_Å": {"O": [2.02, 2.14], "Zr": [2.5], "Hf": [2.62]}, "largest_move_of_a_host_atom_Å": 0.9, "the_cell's_moment_μB": 0, "highest_filled_orbital": {"eV": 2.48, "percent_on_the_guest": 47}, "lowest_empty_orbital": {"eV": 6.62, "percent_on_the_guest": 7}}, "-3": {"nearest_atoms_Å": {"Hf": [2.59, 2.59], "O": [2.76, 2.76, 2.79, 2.79, 2.79, 2.8], "Zr": [2.86, 2.86, 2.86, 2.86]}, "largest_move_of_a_host_atom_Å": 1.0, "the_cell's_moment_μB": 0, "highest_filled_orbital": {"eV": 2.48, "percent_on_the_guest": 47}, "lowest_empty_orbital": {"eV": 6.08, "percent_on_the_guest": 6}}, "-4": {"nearest_atoms_Å": {"Hf": [2.57, 2.57], "O": [2.74, 2.75, 2.79, 2.79, 2.79, 2.79], "Zr": [2.8, 2.8, 2.8, 2.81]}, "largest_move_of_a_host_atom_Å": 0.98, "the_cell's_moment_μB": 1, "moment_on_the_guest_μB": 0.04, "highest_filled_orbital": {"eV": 4.51, "percent_on_the_guest": 7}, "lowest_empty_orbital": {"eV": 6.12, "percent_on_the_guest": 6}}, "-5": {"nearest_atoms_Å": {"Hf": [2.54, 2.54], "O": [2.74, 2.74, 2.79, 2.8, 2.8, 2.8], "Zr": [2.76, 2.76, 2.76, 2.77]}, "largest_move_of_a_host_atom_Å": 0.98, "the_cell's_moment_μB": 0, "highest_filled_orbital": {"eV": 4.42, "percent_on_the_guest": 7}, "lowest_empty_orbital": {"eV": 6.47, "percent_on_the_guest": 6}}}}}, "structure": {"host": {"relaxed_in": "r²SCAN", "relaxed_by": "our DFT code", "cell": {"a": 6.855, "b": 6.871, "c": 3.238}, "sites": [["Hf", "2a", 0, 0, 0], ["Zr", "2c", 0.5, 0, 0.5], ["O", "4g", 0.3043, 0, 0], ["O", "4j", 0, 0.1935, 0.5]], "starting_structure": "a calculated one from the Materials Project"}, "defect_in_r²SCAN": {"supercell_vectors_Å": [[6.855, -6.871, 0.0], [-6.855, -6.871, 0.0], [0.0, 0.0, -9.715]], "the_16_nearest_atoms_from_the_guest_by_charge_Å": {"+5": [["O", -1.74, 0.38, 0.0], ["O", 1.75, -0.38, 0.0], ["O", 0.34, 1.35, 1.29], ["O", -0.33, -1.35, 1.29], ["O", -0.33, -1.35, -1.3], ["O", 0.34, 1.35, -1.3], ["Zr", -2.12, -1.92, -0.01], ["Zr", 2.13, 1.93, -0.01], ["Hf", -1.82, 1.89, 1.68], ["Hf", 1.82, -1.89, 1.68], ["Hf", -1.81, 1.89, -1.69], ["Hf", 1.82, -1.89, -1.69], ["O", -1.7, 3.07, -0.01], ["O", 1.7, -3.07, -0.01], ["O", -1.7, 0.46, 3.19], ["O", 1.71, -0.46, 3.19]], "+3": [["O", 0.23, -1.74, 0.0], ["O", -0.89, 0.2, 1.54], ["O", -0.89, 0.2, -1.54], ["Zr", 1.94, 1.77, 0.0], ["O", 2.01, 0.6, -1.71], ["O", 2.01, 0.61, 1.7], ["O", 0.22, 2.75, 0.0], ["O", -2.99, -0.93, 0.0], ["Zr", 0.55, 0.46, 3.23], ["Zr", 0.55, 0.46, -3.24], ["O", -2.89, 1.71, 0.0], ["Hf", -3.0, 0.4, -1.64], ["Hf", -3.0, 0.4, 1.64], ["Hf", 0.49, -3.07, -1.69], ["Hf", 0.49, -3.07, 1.69], ["O", 0.53, -1.66, 3.21]], "-1": [["O", 1.99, 0.52, 0.0], ["O", -2.08, -0.55, 0.01], ["Zr", -1.46, 2.01, 0.01], ["Hf", -1.19, -1.66, -1.63], ["Hf", -1.19, -1.65, 1.64], ["Zr", 2.16, -1.74, 0.01], ["O", 0.11, 2.2, -1.69], ["O", 0.11, 2.19, 1.7], ["O", 0.93, -2.04, -1.75], ["O", 0.93, -2.03, 1.77], ["O", -1.18, -2.99, 0.01], ["Hf", 2.15, 1.98, -1.65], ["Hf", 2.15, 1.98, 1.67], ["O", -1.17, -0.27, -3.2], ["O", -1.17, -0.27, 3.21], ["O", -2.61, 1.84, -1.67]], "-3": [["Hf", 1.73, -1.89, 0.0], ["Hf", -1.72, 1.9, 0.0], ["O", 0.6, 2.69, 0.0], ["O", -0.62, -2.69, 0.0], ["O", -2.16, 0.48, -1.73], ["O", 2.16, -0.47, 1.73], ["O", 2.16, -0.46, -1.73], ["O", -2.16, 0.48, 1.73], ["Zr", -1.71, -1.63, 1.57], ["Zr", -1.71, -1.63, -1.58], ["Zr", 1.71, 1.63, 1.58], ["Zr", 1.71, 1.64, -1.58], ["O", -0.32, -1.63, 3.17], ["O", -0.31, -1.63, -3.18], ["O", 0.31, 1.64, 3.17], ["O", 0.31, 1.64, -3.17]], "-4": [["Hf", 1.71, -1.89, 0.0], ["Hf", -1.7, 1.9, 0.0], ["O", -0.56, -2.7, 0.0], ["O", 0.56, 2.7, 0.0], ["Zr", -1.68, -1.6, -1.53], ["Zr", -1.69, -1.6, 1.53], ["Zr", 1.68, 1.61, 1.53], ["Zr", 1.69, 1.61, -1.53], ["O", -2.15, 0.49, -1.73], ["O", 2.15, -0.49, 1.73], ["O", 2.15, -0.48, -1.74], ["O", -2.15, 0.49, 1.73], ["O", -0.31, -1.62, 3.2], ["O", -0.31, -1.62, -3.2], ["O", 0.31, 1.63, -3.2], ["O", 0.31, 1.63, 3.2]], "-5": [["Hf", 1.67, -1.88, 0.0], ["Hf", -1.68, 1.89, -0.02], ["Zr", -1.67, -1.57, -1.51], ["O", -0.52, -2.69, 0.0], ["Zr", 1.67, 1.58, 1.5], ["O", 0.51, 2.7, -0.01], ["Zr", 1.66, 1.58, -1.51], ["Zr", -1.68, -1.58, 1.5], ["O", 2.14, -0.49, 1.75], ["O", 2.14, -0.49, -1.76], ["O", -2.14, 0.5, -1.76], ["O", -2.17, 0.5, 1.74], ["O", -0.31, -1.62, 3.22], ["O", 0.31, 1.63, 3.22], ["O", 0.3, 1.63, -3.23], ["O", -0.31, -1.62, -3.24]]}}}, "notes": {"on all the methods": ["Charges from +5 to −5 were calculated, in a supercell of 72 atoms whose images lie 9.7 Å apart. There, at one mean-value k-point, away from Γ, VASP relaxed 165 defect structures with PBEsol, and then, with r²SCAN, the best at each charge that the defect held. A relaxation stops, often at its first step in the second functional, once it is predicted to gain under 4 meV more in the first or 8 meV in the second (16 after its first step), and that gain is counted. One that runs out of steps may have up to 50 meV left. The size correction (after Kumagai and Oba) uses a static permittivity of 27 to 32 by axis. Of the structures in PBEsol, 84 began from random places, at charges of +5, +3, +1, −1, −3, −4 and −5. Where PBEsol left other forms near the best there, the lowest few were relaxed in r²SCAN too. Last, 24 in PBEsol began from the best structure of a nearby charge. That stage found no clearly lower state that is counted. Since the first supercell's size can decide between close structures, one more of them, at a charge of −3, was relaxed in r²SCAN in a larger one too. No clearly lower state came of that.", "Only its likeliest places and some random ones were calculated, so a lower one may have been missed.", "A guest that takes a host atom's site, and leaves that atom between the others, can count as this defect too, but the search often misses such forms. The values aren't compared with those of the two as separate defects, which may cost less.", "At a charge of +3 it has in effect taken one Zr's site in the first supercell, so the atom without a site is the host's.", "Only the nearest neighbours are listed, so longer bonds may be left out.", "Every value leaves out spin–orbit coupling, which in r²SCAN hardly changes the host's gap.", "The host was relaxed with its symmetry kept. On a coarser k-mesh that both codes took, VASP's gap with the supercell's PAW files differs from our DFT code's in HSE06 by −0.014 eV (−0.3%), and in DD-RSH-CAM by −0.007 eV (−0.1%).", "DD-RSH-CAM's share of exact exchange comes from the electronic permittivity in r²SCAN, and wasn't made self-consistent. Fitted to the screening in the random-phase approximation on r²SCAN's bands, its inverse range is 1.44 Å⁻¹.", "The search can still miss a lower structure. In 91 settled defects of a random sample, twelve further random starting structures at each charge that they held lowered the least energy at some Fermi level by over 0.1 eV in 11, in r²SCAN's first supercell. The median of those falls was 0.4 eV (17% of the gap), and the largest 1.9 eV. Counting unstable charges too, 27 of 424 states fell by over 0.1 eV. This record's values include no such further random structures.", "To scale any error here, 0.1 eV is 1.9% of this crystal's gap in HSE06. The tests and other runs of ours that the methods' notes cite mostly used earlier builds of the programs."], "on r²SCAN": ["Aligned by the mean electrostatic potential, HSE06's valence-band top lies 0.70 eV below r²SCAN's, and its conduction-band bottom 0.42 eV above r²SCAN's, whose gap is 4.17 eV with the supercell's settings. Unless it is said below, a deep level stays put while those edges move, so its depth changes by that edge's shift.", "With r²SCAN, VASP also relaxed the states that are stable or nearly so in a larger supercell, of 144 atoms whose images lie 13.7 Å apart, and corrected them likewise. That changed their energies by −0.08 eV at +5, 0.00 eV at +4, +0.27 eV at +3, +0.13 eV at +2, +0.12 eV at +1, +0.01 eV at 0, +0.05 eV at −1, +0.08 eV at −2, +0.08 eV at −3, +0.21 eV at −4 and +0.25 eV at −5. The results include those changes, while the structures and the relaxation that follows a capture are the first cell's. Any other charge takes the change of the nearest one that was repeated. Counting from the valence-band top, the first cell alone gave (+5/+3) at 1.88 eV; (+3/−1) at 3.50 eV; (−1/−3) at 3.68 eV; (−3/−4) at 4.59 eV; (−4/−5) at 4.87 eV. A still larger cell might move (+5/+3), (−3/−4) and the formation energy by up to as much again, either way.", "The level (+5/+3) takes more than one electron at once (negative U), and there the charge +4 lies 0.89 eV higher. The level (+3/−1) takes more than one electron at once (negative U), and there the charge +2 lies 0.43 eV higher, +1 lies 0.10 eV higher and 0 lies 0.49 eV higher. The level (−1/−3) takes more than one electron at once (negative U), and there the charge −2 lies 0.75 eV higher.", "At a charge of −3, it has 2 Hf at 2.56 Å, 6 O at 2.76 to 2.81 Å and 4 Zr at 2.84 Å, and 2 O atoms have moved 1.0 Å away from it. At a charge of −4, with one unpaired electron and 77% of the atoms' spin on four Zr, it has 2 Hf at 2.55 Å, 6 O at 2.75 to 2.81 Å and 4 Zr at 2.79 Å, and 2 O atoms have moved 1.0 Å away from it. At a charge of −1, it has 2 O at 2.05 to 2.15 Å and 1 Zr at 2.49 Å, and one O atom has moved 0.9 Å away from it. At a charge of −5, it has 2 Hf at 2.53 Å, 4 Zr at 2.75 Å and 6 O at 2.74 to 2.82 Å, and 2 O atoms have moved 1.0 Å away from it. At a charge of +3, it has 3 O at 1.75 to 1.79 Å, and one Zr atom has moved 2.0 Å away from it.", "At a charge of +1 it or the atoms near it can rearrange, but the best such structure that was found misses being stable by 0.10 eV where it comes nearest: it has 3 O at 1.87 to 2.07 Å, and one Hf atom has moved 1.7 Å away from it.", "At a charge of −1 the defect can capture a hole from the valence-band top, which frees 2.96 eV. The atoms then move, by 5.0 amu^½ Å in mass-weighted distance, and give 1.05 eV to phonons, so the emission peaks at 1.90 eV. Of that relaxation, 0.36 eV is the correction for the cell's size, mostly for the ions' polarisation beyond it. The motion and its forces are only those within the cell. By the forces that set off that motion, the phonons' mean energy is 51 meV, and so the Huang–Rhys factor is 21. That makes the band 0.55 eV wide at half its height in the cold, and 0.63 eV at 300 K. The two states' parabolas cross 0.86 eV up, which is the classical barrier to capture without light. Any error in HSE06's gap passes into these energies. This capture is at the level (0/−1), 2.96 eV above the valence-band top and 2.34 eV below the conduction-band bottom. That isn't among the levels above, since the state at a charge of 0 misses being stable by 0.49 eV where it comes nearest. In that state, with one unpaired electron and 45% of the atoms' spin on one As, it has 2 O at 2.04 to 2.06 Å. Stiff modes rule the phonons' mean energy, so the Huang–Rhys factor is a lower bound. The hole is taken from its band's edge, though by this method it first traps itself in this crystal, by 0.34 eV, which would lower the zero-phonon line by as much. In our tests of an earlier version of this method in GaN, emission peaks were 0.15 to 0.9 eV too low, or 4 to 26% of its gap.", "At a charge of +5 the correction for the cell's size is 2.6 eV. It takes the charge as a point, and hasn't been tested here at so high a charge, so what rests on that state is less sure than usual. The search stops at a charge of −5, though the defect may have room for more electrons. So a level may be missing, and the formation energy too high where the Fermi level is high.", "With the Fermi level less than 1.72 eV above the valence-band top, or less than 0.04 eV below the conduction-band bottom, its energy is below zero, so it would form until it had pushed the Fermi level back.", "The size correction reaches 2.6 eV in the first supercell, so the energy at a charge of +5 and +4 is less sure. The level (−4/−5) lies inside r²SCAN's own conduction band, and would leave the gap if it moved with that edge to HSE06's. By this method, the last electron at a charge of −5 is bound hardly more deeply, if at all, than one that traps itself in the perfect crystal, which gains 0.37 eV with its self-interaction avoided. So it may belong or pass to the host, and that charge may not be stable. The charge −4 is stable by only 0.10 eV, which is within this method's error, so it may not be stable at all. Its structure at a charge of +5 isn't described here, and may differ by bonds that are broken or made. HSE06 often makes so wide a gap too narrow, by a few tenths of an eV or, in the widest, by over 2 eV, so levels may lie further from one edge or both than is given, and one just inside the true gap may be missed. The edges' error also passes into the formation energies of charged states, and of those with a shallow or localised carrier.", "The chemical potentials rest on energies at 0 K in r²SCAN, by our DFT code, of the elements, the host and any competing phases, each relaxed within its symmetry and searched for lower magnetic states in small cells. Those phases were picked from lists of known and predicted crystals by earlier calculations and learned potentials' estimates, so one may have been missed. Unmeasured cells that seem to be only the host with a little of the guest weren't counted.", "Between the charges −3 and −4 this As's Bader charge changes by only 0.08 e, so the carriers that make that difference probably lie mostly on the host's atoms.", "Between the charges −4 and −5 this As's Bader charge changes by only 0.07 e, so the carriers that make that difference probably lie mostly on the host's atoms."], "on HSE06": ["Our DFT code then relaxed the perfect cell and 13 of the defect's structures in HSE06, on the same lattice. The perfect cell's atoms moved by up to 0.01 Å, which gained 0.09 eV, and the defect's structures were given the same moves beforehand. The valence-band top and the gap of 5.36 eV are HSE06's by our DFT code for the crystal's own cell, whose atoms were relaxed likewise, but on a k-mesh and with its symmetry kept. That widened the gap by 0.06 eV.", "At each structure's end our DFT code searched for a lower electronic state, with the net spin free. The atoms were held in that search, so it can miss a state that is lower only once they have moved. For the states that count it found none more than 0.03 eV lower.", "At a charge of −5 the defect was also relaxed from the structure and spin that it has in DD-RSH-CAM, which gave no clearly lower state that it holds tightly.", "With r²SCAN, VASP also relaxed the states that are stable or nearly so in a larger supercell, of 144 atoms whose images lie 13.7 Å apart, and corrected them likewise. That changed their energies by −0.08 eV at +5, 0.00 eV at +4, +0.27 eV at +3, +0.13 eV at +2, +0.12 eV at +1, +0.01 eV at 0, +0.05 eV at −1, +0.08 eV at −2, +0.08 eV at −3, +0.21 eV at −4 and +0.25 eV at −5. HSE06 wasn't run in that cell, and its energies at those charges are given the same changes. A still larger cell might move a level by up to as much again, either way. Any other charge takes the change of the nearest one that was repeated.", "As the Fermi level rises through the gap, the defect's charge goes from +5 to +3, then −1, then −3, then −4, then −5. (+5/+3) lies 2.20 eV above the valence-band top and 3.15 eV below the conduction-band bottom. It takes more than one electron at once (negative U), and there the charge +4 lies 1.09 eV higher. (+3/−1) lies 3.58 eV above the valence-band top and 1.78 eV below the conduction-band bottom. It takes more than one electron at once (negative U), and there the charge +2 lies 0.50 eV higher, +1 lies 0.10 eV higher and 0 lies 0.57 eV higher. (−1/−3) lies 3.90 eV above the valence-band top and 1.46 eV below the conduction-band bottom. It takes more than one electron at once (negative U), and there the charge −2 lies 0.72 eV higher. (−3/−4) lies 4.91 eV above the valence-band top and 0.45 eV below the conduction-band bottom. (−4/−5) lies 5.03 eV above the valence-band top and 0.33 eV below the conduction-band bottom.", "Counting from the valence-band top, the study from r²SCAN's energies, in HSE06's gap of 5.30 eV on r²SCAN's structure, has (+5/+3) at 2.06 eV; (+3/−1) at 3.45 eV; (−1/−3) at 3.69 eV; (−3/−4) at 4.71 eV; (−4/−5) at 4.91 eV.", "At a charge of −3, it has 2 Hf at 2.57 Å, 6 O at 2.75 to 2.80 Å and 4 Zr at 2.84 Å, and 2 O atoms have moved 1.0 Å away from it. At a charge of −4, with one unpaired electron and 66% of the atoms' spin on four Zr, it has 2 Hf at 2.56 Å, 6 O at 2.74 to 2.80 Å and 4 Zr at 2.79 Å, and 2 O atoms have moved 1.0 Å away from it. At a charge of −1, it has 2 O at 2.03 to 2.16 Å, and one O atom has moved 0.9 Å away from it. At a charge of −5, it has 2 Hf at 2.53 Å, 4 Zr at 2.74 Å and 6 O at 2.73 to 2.81 Å, and 2 O atoms have moved 1.0 Å away from it. At a charge of +3, it has 3 O at 1.74 to 1.77 Å, and one Zr atom has moved 2.0 Å away from it.", "At a charge of +1 it can rearrange, but the best such structure that was found misses being stable by 0.10 eV where it comes nearest: it has 3 O at 1.85 to 2.06 Å, and one Hf atom has moved 1.7 Å away from it.", "The defect's own relaxation in HSE06 gained 0.04 eV at +5, 0.06 eV at +4, 0.03 eV at +3, 0.02 eV at +2, 0.02 eV at +1, 0.01 eV at 0, 0.02 eV at −1, 0.02 eV at −2, 0.01 eV at −3, 0.02 eV at −4 and 0.02 eV at −5.", "The following capture's numbers are only for information, and aren't settled, since one of its two states isn't counted as stable. At a charge of +2 the defect can capture a hole from the valence-band top, which frees 4.08 eV. The atoms then move, by 4.1 amu^½ Å in mass-weighted distance, and give 2.08 eV to phonons, so the emission peaks at 1.99 eV. Of that relaxation, 0.44 eV is the correction for the cell's size, mostly for the ions' polarisation beyond it. The motion and its forces are only those within the cell. By the forces that set off that motion, the phonons' mean energy is 51 meV, and so the Huang–Rhys factor is 41. That makes the band 0.77 eV wide at half its height in the cold, and 0.88 eV at 300 K. The two states' parabolas cross 0.48 eV up, which is the classical barrier to capture without light. Any error in HSE06's gap passes into these energies. This capture is at the level (+3/+2), 4.08 eV above the valence-band top and 1.28 eV below the conduction-band bottom. That isn't among the levels above, since the state at a charge of +2 misses being stable by 0.50 eV where it comes nearest. In that state, with one unpaired electron and 43% of the atoms' spin on one As, it has 3 O at 1.80 to 2.00 Å, and one Zr atom has moved 1.9 Å away from it.", "At a charge of +5 the correction for the cell's size is 1.4 eV. It takes the charge as a point, and hasn't been tested here at so high a charge, so what rests on that state is less sure than usual. The search stops at a charge of −5, though the defect may have room for more electrons. So a level may be missing where the Fermi level is high.", "The charge −4 is stable by only 0.06 eV, which is within this method's error, so it may not be stable at all. In the study in r²SCAN, the last electron at a charge of −5 is bound hardly more deeply, if at all, than one that traps itself in the perfect crystal, which gains 0.37 eV with its self-interaction avoided. So it may belong or pass to the host, and that charge may not be stable. HSE06 often makes so wide a gap too narrow, by a few tenths of an eV or, in the widest, by over 2 eV, so levels may lie further from one edge or both than is given, and one just inside the true gap may be missed."], "on DD-RSH-CAM": ["Our DFT code then relaxed the perfect cell and 13 of the defect's structures in DD-RSH-CAM, on the same lattice. The perfect cell's atoms moved by up to 0.02 Å, which gained 0.13 eV, and the defect's structures were given the same moves beforehand. The valence-band top and the gap of 6.52 eV are DD-RSH-CAM's by our DFT code for the crystal's own cell, whose atoms were relaxed likewise, but on a k-mesh and with its symmetry kept. That widened the gap by 0.09 eV. DD-RSH-CAM's share of exact exchange falls from 100% at short range to 22% at long range, which is the inverse of the crystal's electronic permittivity, and is half way between at 0.3 Å. Where a band edge is made of d levels whose shell isn't full, DD-RSH-CAM's gap can be far too wide: by 1 to 3 eV in the monoxides from MnO to NiO (Liu et al., 2020, J. Phys.: Condens. Matter 32, 015502). In our tests it is 0.7 eV too wide in TiO₂, whose shell is empty, and in LiCoO₂, whose cobalt has no moment, it is 6.5 eV where HSE06 gives 4.2.", "At each structure's end our DFT code searched for a lower electronic state, with the net spin free. The atoms were held in that search, so it can miss a state that is lower only once they have moved. At a charge of −5 the state that counts is that search's, with opposed moments and no net spin, and lies 0.05 eV below the state with no net spin from which the search began, which is part of its gain on relaxing.", "At a charge of −5 the defect was also relaxed from the structure and spin that it has in HSE06, which gave no clearly lower state that it holds tightly.", "With r²SCAN, VASP also relaxed the states that are stable or nearly so in a larger supercell, of 144 atoms whose images lie 13.7 Å apart, and corrected them likewise. That changed their energies by −0.08 eV at +5, 0.00 eV at +4, +0.27 eV at +3, +0.13 eV at +2, +0.12 eV at +1, +0.01 eV at 0, +0.05 eV at −1, +0.08 eV at −2, +0.08 eV at −3, +0.21 eV at −4 and +0.25 eV at −5. DD-RSH-CAM wasn't run in that cell, and its energies at those charges are given the same changes. A still larger cell might move a level by up to as much again, either way. Any other charge takes the change of the nearest one that was repeated.", "As the Fermi level rises through the gap, the defect's charge goes from +5 to +3, then −1, then −3, then −4, then −5. (+5/+3) lies 3.04 eV above the valence-band top and 3.48 eV below the conduction-band bottom. It takes more than one electron at once (negative U), and there the charge +4 lies 1.20 eV higher. (+3/−1) lies 4.42 eV above the valence-band top and 2.10 eV below the conduction-band bottom. It takes more than one electron at once (negative U), and there the charge +2 lies 0.53 eV higher, +1 lies 0.11 eV higher and 0 lies 0.62 eV higher. (−1/−3) lies 4.77 eV above the valence-band top and 1.75 eV below the conduction-band bottom. It takes more than one electron at once (negative U), and there the charge −2 lies 0.66 eV higher. (−3/−4) lies 5.76 eV above the valence-band top and 0.77 eV below the conduction-band bottom. (−4/−5) lies 5.82 eV above the valence-band top and 0.71 eV below the conduction-band bottom.", "Counting from the valence-band top, the study from r²SCAN's energies, in HSE06's gap of 5.3 eV, has (+5/+3) at 2.06 eV; (+3/−1) at 3.45 eV; (−1/−3) at 3.69 eV; (−3/−4) at 4.71 eV; (−4/−5) at 4.91 eV. That puts (+5/+3) 3.24 eV, (+3/−1) 1.85 eV, (−1/−3) 1.60 eV, (−3/−4) 0.59 eV and (−4/−5) 0.38 eV below HSE06's conduction-band bottom.", "At a charge of −3, it has 2 Hf at 2.59 Å, 6 O at 2.76 to 2.80 Å and 4 Zr at 2.86 Å, and 2 O atoms have moved 1.0 Å away from it. At a charge of −4, with one unpaired electron and 66% of the atoms' spin on four Zr, it has 2 Hf at 2.57 Å, 6 O at 2.74 to 2.79 Å and 4 Zr at 2.80 Å, and 2 O atoms have moved 1.0 Å away from it. At a charge of −1, it has 2 O at 2.02 to 2.14 Å, and one O atom has moved 0.9 Å away from it. At a charge of −5, it has 2 Hf at 2.54 Å, 6 O at 2.74 to 2.80 Å and 4 Zr at 2.76 Å, and 2 O atoms have moved 1.0 Å away from it. At a charge of +3, it has 3 O at 1.72 to 1.75 Å, and one Zr atom has moved 2.0 Å away from it.", "At a charge of +1 it can rearrange, but the best such structure that was found misses being stable by 0.11 eV where it comes nearest: it has 3 O at 1.83 to 2.06 Å, and one Hf atom has moved 1.7 Å away from it.", "The defect's own relaxation in DD-RSH-CAM gained 0.15 eV at +5, 0.19 eV at +4, 0.09 eV at +3, 0.07 eV at +2, 0.06 eV at +1, 0.05 eV at 0, 0.06 eV at −1, 0.07 eV at −2, 0.08 eV at −3, 0.07 eV at −4 and 0.11 eV at −5.", "At a charge of −4 the defect can capture a hole from the valence-band top, which frees 5.76 eV. The atoms then move, by 2.0 amu^½ Å in mass-weighted distance, and give 0.65 eV to phonons, so the emission peaks at 5.11 eV. Of that relaxation, 0.32 eV is the correction for the cell's size, mostly for the ions' polarisation beyond it. The motion and its forces are only those within the cell. By the forces that set off that motion, the phonons' mean energy is 64 meV, and so the Huang–Rhys factor is 10. That makes the band 0.48 eV wide at half its height in the cold, and 0.52 eV at 300 K. The two states' parabolas cross 10.1 eV up, which is the classical barrier to capture without light. Any error in DD-RSH-CAM's gap passes into these energies. Stiff modes rule the phonons' mean energy, so the Huang–Rhys factor is a lower bound. This hybrid's light, as it's calculated here, wasn't checked against measurement.", "At a charge of +5 the correction for the cell's size is 1.4 eV. It takes the charge as a point, and hasn't been tested here at so high a charge, so what rests on that state is less sure than usual. The search stops at a charge of −5, though the defect may have room for more electrons. So a level may be missing where the Fermi level is high.", "The charge −4 is stable by only 0.03 eV, which is within this method's error, so it may not be stable at all. In the study in r²SCAN, the last electron at a charge of −5 is bound hardly more deeply, if at all, than one that traps itself in the perfect crystal, which gains 0.37 eV with its self-interaction avoided. So it may belong or pass to the host, and that charge may not be stable."]}, "run_times": ["HSE06 single point, with a search for lower states, in our DFT code, 2 runs (72 to 73 atoms): 347 to 493 s each on 8 vCPUs (AMD EPYC).", "HSE06 relaxation, with a search for lower states, in our DFT code, 14 runs (72 to 73 atoms): 308 to 5,461 s each on 8 vCPUs (AMD EPYC, Intel Xeon).", "HSE06 band edges of the host in our DFT code (6 atoms): 9 s on 16 vCPUs (AMD EPYC).", "HSE06 relaxation of the host's own cell in our DFT code (6 atoms): 38 s on 8 vCPUs (Intel Xeon).", "HSE06 band edges of the host in our DFT code (6 atoms): 15 s on 8 vCPUs (AMD EPYC).", "DD-RSH-CAM single point, with a search for lower states, in our DFT code, 2 runs (72 to 73 atoms): 557 to 762 s each on 8 vCPUs (AMD EPYC).", "DD-RSH-CAM relaxation, with a search for lower states, in our DFT code, 14 runs (72 to 73 atoms): 475 to 7,060 s each on 8 vCPUs (AMD EPYC, Intel Xeon).", "DD-RSH-CAM band edges of the host in our DFT code (6 atoms): 15 s on 16 vCPUs (AMD EPYC).", "DD-RSH-CAM relaxation of the host's own cell in our DFT code (6 atoms): 37 s on 8 vCPUs (AMD EPYC).", "DD-RSH-CAM band edges of the host in our DFT code (6 atoms): 45 s on 8 vCPUs (Intel Xeon).", "HSE06 single point of a reference in our DFT code (2 atoms): 57 s on 8 vCPUs (AMD EPYC).", "r²SCAN single point, with a search for lower states, in our DFT code, 7 runs (72 to 73 atoms): 49 to 348 s each on 8 vCPUs (AMD EPYC, Intel Xeon).", "r²SCAN single point of a reference in our DFT code (2 atoms): 6 s on 8 vCPUs (AMD EPYC).", "G₀W₀ of the host in our DFT code (6 atoms): 7 s on 16 vCPUs (AMD EPYC).", "G₀W₀ of a doped supercell in our DFT code, 6 runs (73 atoms): 66 to 438 s each on 16 vCPUs (AMD EPYC, Intel Xeon)."]}